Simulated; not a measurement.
{"formula": "K3Sb2", "space_group": "C2/c", "property": "relaxed structure and formation energy", "method": {"name": "r²SCAN+rVV10", "program": "dft"}, "notes": ["A learned potential took the relaxation's first steps, and DFT finished it. No distortion of lower symmetry was looked for, except any that an order of spins or orbitals brings, so the crystal may be unstable against one.", "The values with spin–orbit coupling rest on a further run, with no atom moved. All the others leave it out.", "The hull is built from a list of measured and predicted phases of these elements, in the same method. Most of those were relaxed by a learned potential and then loosely by DFT, which in a few left the potential's cell as it was.", "The states at the Fermi level are averaged over about 0.1 eV.", "A label such as K1 counts that element's sites, in the structure's order.", "The formation energy is relative to bcc K and rhombohedral Sb."], "structure": {"cell": {"a": 9.179, "b": 9.42, "c": 9.202, "beta": 105.82}, "sites": [["K", "4e", 0, 0.1599, 0.25], ["K", "8f", 0.2097, 0.4518, 0.9857], ["Sb", "8f", 0.0981, 0.2177, 0.6576]], "relaxed_in": "r²SCAN+rVV10", "before_relaxation": {"source": "a calculated one, made by putting other elements into a structure from the Materials Project or the Crystallography Open Database and relaxing it with the learned potential PET-OMat", "space_group": "C2/c", "cell": {"a": 9.313, "b": 9.697, "c": 9.306, "beta": 105.5}, "sites": [["K", "4e", 0, 0.1596, 0.25], ["K", "8f", 0.211, 0.4492, 0.9843], ["Sb", "8f", 0.0987, 0.2183, 0.658]]}}, "values": {"formation_energy_eV_per_atom": -0.541, "energy_above_hull_meV_per_atom": 26, "cohesive_energy_eV_per_atom": 2.21, "band_gap_eV": 0.0, "states_at_fermi_level_per_eV_per_atom": 0.78, "unenhanced_sommerfeld_coefficient_mJ_per_K2_per_mol_of_atoms": 1.83, "density_g_per_cm3": 3.13, "volume_Å3_per_atom": 38.28, "magnetic_order": "none", "formation_energy_with_spin_orbit_eV_per_atom": -0.55, "band_gap_with_spin_orbit_eV": 0.0, "states_at_fermi_level_with_spin_orbit_per_eV_per_atom": 0.75, "dimensions_of_bonding": 3, "is_polar": false, "nearest_neighbours_Å": {"Sb–Sb": 2.79, "K–Sb": 3.52, "K–K": 3.65}, "neighbours": {"K1": "8 K at 3.65 to 4.44 Å and 6 Sb (2 at 3.65, 2 at 3.74 and 2 at 3.82 Å)", "K2": "6 Sb at 3.52 to 3.83 Å and 6 K at 3.65 to 4.44 Å", "Sb": "1 Sb at 2.79 Å and 9 K at 3.52 to 3.83 Å"}, "lowest_mixture_of_other_formulas": [{"formula": "K5Sb4", "space_group": "C2/m", "share_of_atoms": 0.6, "formation_energy_eV_per_atom": -0.571, "structure_is_from": "the Materials Project"}, {"formula": "K2Sb", "space_group": "Pnma", "share_of_atoms": 0.4, "formation_energy_eV_per_atom": -0.56, "structure_is_by_analogy": true}], "energy_above_that_mixture_meV_per_atom": 26}, "notes_on_the_results": {"notes": ["Another structure of this formula, one from Alexandria in space group Immm, lies 16 meV per atom above the crystal.", "No lower state came from starting with parallel or opposed spins. The first, coarse run had moments, which died in the relaxation."], "on_the_method": {"known_error": "On compounds with a large volume per atom in our tests, it missed measured formation enthalpies by 0.06 eV per atom and volumes by 1.7% on average. Its competing phases and elements may have used any of our builds. Put on one zero, their energies agreed within 0.13 meV per atom in nine of ten, but about one magnetic run in fifty ended in another state."}}, "run_times": {"relaxation_and_ground_state": ["The learned potential PET-MAD, first guess at the structure, which DFT may not use (10 atoms): 13 s on 4 vCPUs (AMD EPYC).", "r²SCAN+rVV10 single point, 3 runs (10 atoms): from 19 s (96 k-points, light settings) to 43 s (30 k-points, spin-polarised) on 4 vCPUs (Intel Xeon), summing to 91 s.", "r²SCAN+rVV10 single point, 7 runs (spin-polarised, light settings): from 7 s (10 atoms, 96 k-points) to 27 s (20 atoms, 48 k-points) on 16 vCPUs, summing to 1.9 min.", "r²SCAN+rVV10 relaxation, 3 runs (10 atoms): from 27 s (252 k-points, 2 steps) to 54 s (96 k-points, spin-polarised, 6 steps) on 16 vCPUs (Intel Xeon), summing to 1.9 min.", "r²SCAN+rVV10 single point with band energies (10 atoms, 147 k-points, bands at 181 k-points): 22 s on 16 vCPUs (Intel Xeon).", "r²SCAN+rVV10 single point with density of states (10 atoms, 50 k-points, 400-point k-mesh for the density of states): 22 s on 16 vCPUs (AMD EPYC).", "r²SCAN+rVV10+SOC single point with density of states (10 atoms, 50 k-points, 400-point k-mesh for the density of states): 35 s on 16 vCPUs (Intel Xeon).", "Together these used 88 vCPU-minutes."]}}